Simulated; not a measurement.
{"formula": "RhPd3Pt4", "space_group": "I4/mmm", "property": "magnetic ground state among collinear orders", "method": {"name": "r²SCAN", "program": "dft", "known_error": "On metals with no moment on V to Ni or in an f shell in our tests, it told rightly whether a magnet has a net moment or is an antiferromagnet in 4 of 7, gave moments to 7 of 18 that have no magnetic order, and made weak magnets' moments several times too large. Its competing phases and elements may have used any of our builds. Put on one zero, their energies agreed within 0.13 meV per atom in nine of ten, but about one magnetic run in fifty ended in another state."}, "notes": ["The moments are spins alone, and a site's is that within a sphere whose radius is about 0.4 of its atom's shortest bond.", "A label such as Pd1 counts that element's sites, in the structure's order.", "The values with spin–orbit coupling rest on a further run, with no atom moved and the spins started along c. All the others leave it out.", "The magnetic orders were compared without spin–orbit coupling, which is strong on Rh, and can change which is lowest.", "r²SCAN can give a metal moments that are too large, or that the real one lacks, and can choose the wrong order."], "caution": "Some of these results are doubtful; see the notes after them.", "structure": {"cell": {"a": 3.901, "c": 15.739}, "sites": [["Rh", "2a", 0, 0, 0], ["Pd", "2b", 0, 0, 0.5], ["Pd", "4e", 0, 0, 0.2498], ["Pt", "8g", 0, 0.5, 0.123]], "relaxed_in": "r²SCAN", "starting_structure": "a calculated one from the Alexandria database"}, "values": {"magnetic_order": "ferromagnetic", "kind_of_order_is_decided_in_this_method": true, "net_moment_μB_per_formula_unit": 2.97, "magnetisation_T": 0.29, "site_moments_μB": {"Rh": 0.86, "Pd1": 0.44, "Pd2": 0.29, "Pt": 0.3}, "spin_polarisation_at_fermi_level_percent": -18, "with_spin_orbit": {"sizes_of_spin_moments_μB": {"Rh": 0.39, "Pd": 0.16, "Pt": 0.12}, "net_spin_moment_μB_per_formula_unit": 1.31}, "without_it_on_the_same_k_points": {"sizes_of_spin_moments_μB": {"Rh": 0.76, "Pd": {"from": 0.29, "to": 0.41}, "Pt": 0.28}, "net_spin_moment_μB_per_formula_unit": 2.75}, "list_of_orders": [{"order": "parallel spins", "energy_meV_per_magnetic_atom": 0}, {"order": "spins opposed in all of the Pt–Pt pairs at 3.99 Å", "energy_meV_per_magnetic_atom": 1.2}, {"order": "no moments", "energy_meV_per_magnetic_atom": 12.3}]}, "ground_state": {"method": "r²SCAN", "program": "dft", "energy_above_hull_meV_per_atom": 15}, "notes_on_the_results": {"notes": ["By their coarse meshes of k-points, the list's energies can be several meV off.", "The polarisation is averaged over about 0.1 eV, and is negative since it favours the minority spin.", "This is the lowest state found from 23 collinear starts. The list's distances and energies, per magnetic atom, are from rougher runs with fewer k-points, on the structure relaxed from parallel spins. With the full k-points, and relaxed only where that promised a gain, the best other state lies 8.3 meV per magnetic atom higher. The atoms that count as magnetic here are all of the Rh and 1/3 of the Pd."]}}